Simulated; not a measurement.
{"formula": "HfZrAs2S2", "space_group": "Imm2", "property": "Bader charges", "method": {"name": "r²SCAN, with Bader's analysis of the density", "program": "our DFT code", "known_error": "In our tests on over 100 crystals, our DFT code's and VASP's mean charges of an element differed by 0.01 e in the median, and by about 0.3 e at most, in perchlorates, where our DFT code's match a calculation with all the electrons."}, "notes": ["A Bader charge is not an oxidation state: in a salt it's usually smaller, and in an alloy it also counts how the atoms share the space.", "Our own script averages the atoms' charges, and gives any maximum of the density on a bond between two like atoms of a non-metal or metalloid to those atoms.", "Electrons between the atoms, as in an electride, count as an atom's unless the density has a maximum there.", "The values leave out spin–orbit coupling."], "values": {"mean_charges_e": {"Hf": 2.01, "Zr": 1.93, "As": -0.82, "S": -1.15}, "mean_basin_volumes_Å3": {"Hf": 12.8, "Zr": 13.0, "As": 22.6, "S": 22.0}}, "structure": {"cell": {"a": 3.628, "b": 5.097, "c": 12.418}, "sites": [["Hf", "2a", 0, 0, 0], ["Zr", "2a", 0, 0, 0.277], ["As", "4d", 0, 0.2364, 0.6382], ["S", "2b", 0, 0.5, 0.3532], ["S", "2b", 0, 0.5, 0.9275]], "relaxed_in": "r²SCAN", "starting_structure": "a calculated one from the Open Quantum Materials Database"}, "ground_state": {"method": "r²SCAN", "program": "our DFT code", "energy_above_hull_meV_per_atom": 3, "magnetic_order": "none"}, "run_times": {"this_property": ["Our DFT code, r²SCAN single point with Bader charges (6 atoms, 800 k-points): 27 s on 4 vCPUs (AMD EPYC)."]}}